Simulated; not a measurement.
{"material": "Pm-3m LuMg(100) on P6₃/mmc Hf(10-10)", "family": "joints between two conductors", "design": {"substrate": "Hf", "film": "LuMg", "fit": 1}, "method": "One abrupt interface between two stoichiometric slabs in vacuum, at 0 K, with the film strained to the substrate. Indices are on the axes of each space group's standard setting. Each crystal was relaxed beforehand in r²SCAN+rVV10 in VASP. The learned potential PET-MAD ranked its faces and endings, and with D3 chose the arrangement, and but for magnetic metals and some other magnets set the film's thinning and inner displacements and each slab's far face, which DFT holds as they are. r²SCAN+rVV10 in our DFT code (PAW, 480 eV, dipole correction) relaxed up to 6 Å on each side of the interface, and the same atoms of each slab alone, for up to three pairs of endings. The values are those of the pair with the highest work of separation less the cost of its two cuts, which is the potential's less what the bare slabs gain in DFT.", "check_against_measurements": {"summary": "The works were compared with published values for 30 pairs. The 6 pairs of solid elements, whose values rest on estimated surface energies, were 0.27 J/m² off (root mean square), but the 24 of a metal on a carbide, nitride or boride, mostly measured as liquid drops and then raised by 28% (the median by which the solid metals' calculated surface energies exceed their liquids' measured surface tensions), were 1.3 J/m² too high on average, and their differences hardly beat predicting none (1.15 against 1.26 J/m²). The work functions of 41 faces, nearly all of elements, were 0.31 eV off, and 0.11 eV too low on average. Works between other compounds, and the distance, are unchecked. About a fifth of the library was added after this comparison: most of its magnets, ordered alloys and semimetals, every crystal of over 24 atoms, and those with Pr, Nd or a noble gas.", "properties": {"work of separation": {"bar": "missed, with an error in a change of 1.18 J/m², against a bar of 0.45 and 1.44 for predicting no change", "least_change_taken_as_resolved": "1.45 J/m²"}, "contact potential": {"bar": "missed, with an error in a change of 0.41 eV, against a bar of 0.30 and 0.82 for predicting no change", "least_change_taken_as_resolved": "0.45 eV"}}}, "known_limit": "Where our DFT code holds a lanthanide's 4f shell in the core, it uses pslibrary's PAW files with an added f projector. That projector was set by agreement with VASP, so a repeat in VASP isn't wholly independent.", "warnings": ["The 4f electrons of Lu are held in the core, as for a trivalent atom, by pslibrary's PAW files with an added f projector that was set by agreement with VASP.", "Nothing tests how far the two crystals would react in time, or whether this interface could be grown. Other faces, endings or oxygen contents can give very different values."], "substrate": {"formula": "Hf", "space_group": "P6_3/mmc", "lattice_lengths_A": [3.183, 3.183, 5.022], "face": "(10-10)", "cells_in_the_ending": 1, "outer_planes_before_relaxing": "Hf, Hf at 0.9 Å, Hf at 2.8 Å", "bare_work_function_eV": 3.99}, "film": {"formula": "LuMg", "space_group": "Pm-3m", "lattice_lengths_A": [3.71, 3.71, 3.71], "face": "(100)", "cells_in_the_ending": 1, "outer_planes_before_relaxing": "Lu, Mg at 1.9 Å", "on_the_relaxed_bare_face": "each element's outermost atom lies at a depth of 0.0 Å for Lu and 1.8 Å for Mg", "note": "The lattice lengths are the unstrained crystal's, and the bare levels the strained film's.", "bare_work_function_eV": 3.23}, "fit": "6 cells of LuMg(100) on 5 of Hf(10-10), with [012] along [2-423], in 79.9 Å² and 98 atoms; the film is strained by +0.9% and −4.1% in the plane and +2.0% along its normal", "values": {"work_of_separation_J_per_m2": 2.84, "shortest_distance_across_A": 2.91, "contact_potential_eV": -0.77}, "standard_errors": {}, "definitions": {"work_of_separation_J_per_m2": "The energy to part the interface into two relaxed slabs, with the film still strained.", "shortest_distance_across_A": "The shortest distance between an atom of the substrate and one of the film.", "contact_potential_eV": "The film's work function less the substrate's, on the bare faces that join."}, "search": ["the learned potential PET-MAD, with D3's dispersion, relaxed 32 placings of 2 pairs of endings, and has a work of separation of 3.09 J/m² for this one", "Hf ends, before relaxing and in one cell of its face, in Hf, Hf at 0.9 Å, Hf at 2.8 Å", "LuMg ends, before relaxing and in one cell of its face, in Lu, Mg at 1.9 Å"], "other_endings": ["in the same DFT with LuMg ending in Mg, Lu at 1.9 Å, which ranks 0.69 J/m² behind: contact potential −0.49 eV and work of separation 2.15 J/m², with a bare work function of 3.50 eV for LuMg and Mg–Hf nearest across (its joined cell's furthest atom, of Mg, moved 1.26 Å; less sure, for a rearranged joined cell)"], "bonding": "shortest distance across 2.91 Å (Lu–Hf, the film's atom first); contacts within 1.17 times their covalent radii and 0.7 Å of both atoms' shortest: Lu–Hf 27.5 per nm² at 2.91–3.61 Å", "structure": {"cell_A": [[-6.365, 5.022, 0.0], [-3.183, -10.044, 0.0], [0.0, 0.0, 40.32]], "symbols": "Hf Hf Hf Hf Hf Hf Hf Hf Hf Hf Hf Hf Hf Hf Hf Hf Hf Hf Hf Hf Hf Hf Hf Hf Hf Hf Hf Hf Hf Hf Hf Hf Hf Hf Hf Hf Hf Hf Hf Hf Hf Hf Hf Hf Hf Hf Hf Hf Hf Hf Mg Lu Mg Lu Mg Lu Mg Lu Mg Lu Mg Lu Mg Lu Mg Lu Mg Lu Mg Lu Mg Lu Mg Lu Mg Lu Mg Lu Mg Lu Mg Lu Mg Lu Mg Lu Mg Lu Mg Lu Mg Lu Mg Lu Mg Lu Mg Lu", "substrate_atoms": 50, "positions_from_the_learned_potential_A": [[-3.2, -1.25, 6.51], [-4.79, -3.77, 7.4], [-4.78, -1.25, 9.18], [-6.37, -3.77, 10.12], [-3.18, -1.26, 11.95], [-4.77, -3.77, 12.87], [-4.77, -1.23, 14.69], [-6.34, -3.77, 15.59], [-3.03, -1.25, 17.4], [-4.76, -3.76, 18.3], [-6.38, -6.27, 6.51], [-4.79, 1.26, 7.4], [-4.78, 3.77, 9.18], [-6.37, 1.26, 10.12], [-6.37, -6.28, 11.95], [-4.77, 1.26, 12.87], [-7.93, -6.28, 14.7], [-6.35, 1.35, 15.71], [-6.48, -6.29, 17.43], [-4.72, 1.05, 18.47], [-6.38, 3.77, 6.51], [-1.61, -3.77, 7.4], [-1.6, -1.25, 9.18], [-3.19, -3.77, 10.12], [-6.37, 3.77, 11.95], [-1.59, -3.77, 12.87], [-1.6, -1.26, 14.69], [-3.2, -3.77, 15.59], [-6.35, 3.75, 18.22], [-1.72, -3.9, 18.24], [-3.2, -6.27, 6.51], [-1.61, 1.26, 7.4], [-4.78, -6.27, 9.18], [-3.19, 1.26, 10.12], [-3.18, -6.28, 11.95], [-4.77, -8.79, 12.87], [-4.77, -6.31, 14.69], [-3.17, 1.25, 15.64], [-3.24, -6.3, 17.34], [-4.81, -8.6, 18.48], [-6.38, -1.25, 6.51], [-7.97, -3.77, 7.4], [-7.97, -1.25, 9.18], [-3.19, -8.79, 10.12], [-6.37, -1.26, 11.95], [-7.96, -3.77, 12.87], [-7.95, -1.26, 14.72], [-3.19, -8.89, 15.71], [-6.29, -1.24, 17.34], [-7.82, -3.64, 18.24], [-6.36, 3.74, 33.81], [-3.98, 2.9, 31.87], [-6.36, 3.74, 29.98], [-3.98, 2.9, 28.14], [-6.37, 3.74, 26.24], [-3.97, 2.96, 24.37], [-6.37, 3.75, 22.68], [-7.02, -6.84, 20.47], [-7.96, -1.28, 33.81], [-5.57, -2.12, 31.87], [-7.96, -1.28, 29.98], [-5.57, -2.12, 28.14], [-7.96, -1.28, 26.24], [-5.54, -2.09, 24.4], [-7.96, -1.28, 22.71], [-6.08, -1.73, 20.4], [-3.18, -2.96, 33.81], [-7.16, 1.23, 31.87], [-3.18, -2.96, 29.98], [-7.16, 1.23, 28.14], [-3.18, -2.96, 26.24], [-7.17, 1.24, 24.37], [-3.35, -3.12, 22.34], [-6.88, 1.5, 20.85], [-4.77, 0.39, 33.81], [-2.39, -0.45, 31.87], [-4.77, 0.39, 29.98], [-2.39, -0.44, 28.14], [-4.78, 0.39, 26.24], [-2.4, -0.5, 24.39], [-4.64, 0.44, 22.48], [-2.52, -0.77, 20.44], [-4.77, -7.98, 33.81], [-8.75, -3.79, 31.87], [-4.77, -7.98, 29.98], [-8.75, -3.79, 28.14], [-4.78, -7.98, 26.24], [-8.74, -3.8, 24.38], [-4.88, -8.04, 22.49], [-9.01, -4.05, 20.85], [-6.36, -4.63, 33.81], [-3.98, -5.47, 31.87], [-6.36, -4.63, 29.98], [-3.98, -5.47, 28.14], [-6.37, -4.63, 26.24], [-4.02, -5.49, 24.4], [-6.19, -4.46, 22.33], [-3.48, -5.83, 20.4]], "relaxed_positions_A": [[-3.2, -1.25, 6.51], [-4.79, -3.77, 7.4], [-4.78, -1.25, 9.18], [-6.37, -3.77, 10.12], [-3.18, -1.26, 11.95], [-4.77, -3.77, 12.87], [-4.77, -1.22, 14.68], [-6.34, -3.78, 15.58], [-3.05, -1.27, 17.4], [-4.77, -3.77, 18.32], [-6.38, -6.27, 6.51], [-4.79, 1.26, 7.4], [-4.78, 3.77, 9.18], [-6.37, 1.26, 10.12], [-6.37, -6.28, 11.95], [-4.77, 1.26, 12.87], [-7.95, -6.28, 14.72], [-6.37, 1.35, 15.68], [-6.5, -6.27, 17.41], [-4.72, 1.06, 18.38], [-6.38, 3.77, 6.51], [-1.61, -3.77, 7.4], [-1.6, -1.25, 9.18], [-3.19, -3.77, 10.12], [-6.37, 3.77, 11.95], [-1.59, -3.77, 12.87], [-1.6, -1.26, 14.71], [-3.21, -3.76, 15.58], [-6.36, 3.76, 18.09], [-1.7, -3.99, 18.2], [-3.2, -6.27, 6.51], [-1.61, 1.26, 7.4], [-4.78, -6.27, 9.18], [-3.19, 1.26, 10.12], [-3.18, -6.28, 11.95], [-4.77, -8.79, 12.87], [-4.78, -6.31, 14.67], [-3.18, 1.25, 15.61], [-3.28, -6.29, 17.29], [-4.82, -8.61, 18.38], [-6.38, -1.25, 6.51], [-7.97, -3.77, 7.4], [-7.97, -1.25, 9.18], [-3.19, -8.79, 10.12], [-6.37, -1.26, 11.95], [-7.96, -3.77, 12.87], [-7.96, -1.26, 14.71], [-3.18, -8.89, 15.68], [-6.27, -1.25, 17.29], [-7.85, -3.55, 18.2], [-6.36, 3.75, 33.93], [-3.97, 2.91, 31.98], [-6.36, 3.75, 30.1], [-3.97, 2.92, 28.25], [-6.36, 3.75, 26.36], [-3.98, 2.97, 24.45], [-6.36, 3.75, 22.71], [-7.08, -6.94, 20.46], [-7.95, -1.27, 33.93], [-5.56, -2.11, 31.98], [-7.95, -1.27, 30.1], [-5.57, -2.11, 28.25], [-7.95, -1.27, 26.36], [-5.52, -2.09, 24.49], [-7.95, -1.27, 22.72], [-6.06, -1.63, 20.37], [-3.18, -2.95, 33.93], [-7.15, 1.24, 31.98], [-3.18, -2.94, 30.1], [-7.16, 1.24, 28.25], [-3.18, -2.94, 26.36], [-7.19, 1.24, 24.44], [-3.38, -3.07, 22.36], [-6.96, 1.55, 20.83], [-4.77, 0.4, 33.93], [-2.38, -0.43, 31.98], [-4.77, 0.4, 30.1], [-2.38, -0.43, 28.25], [-4.77, 0.4, 26.36], [-2.38, -0.49, 24.45], [-4.68, 0.47, 22.55], [-2.46, -0.62, 20.45], [-4.77, -7.97, 33.93], [-8.74, -3.78, 31.98], [-4.77, -7.97, 30.1], [-8.75, -3.78, 28.25], [-4.77, -7.97, 26.36], [-8.71, -3.78, 24.44], [-4.86, -8.03, 22.55], [-8.94, -4.08, 20.83], [-6.36, -4.62, 33.93], [-3.97, -5.46, 31.98], [-6.36, -4.62, 30.1], [-3.97, -5.45, 28.25], [-6.36, -4.62, 26.36], [-4.02, -5.47, 24.49], [-6.16, -4.49, 22.36], [-3.48, -5.93, 20.37]], "largest_force_eV_per_A": 0.041}, "run_times": ["structure search with the learned potential PET-MAD and D3 (98 atoms): 171 s on 16 vCPUs (AMD EPYC).", "r²SCAN+rVV10 relaxation of a slab in our DFT code, 4 runs (48 to 98 atoms): 113 to 2,323 s each on 16 vCPUs (Intel Xeon).", "r²SCAN+rVV10 single point of a slab in our DFT code, 4 runs (48 to 98 atoms): 57 to 4,862 s each on 16 vCPUs (AMD EPYC, Intel Xeon).", "r²SCAN+rVV10 relaxation of a slab in our DFT code (50 atoms): 91 s on 16 vCPUs (Intel Xeon).", "r²SCAN+rVV10 single point of a slab in our DFT code (50 atoms): 107 s on 16 vCPUs (AMD EPYC)."]}